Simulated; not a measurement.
{"formula": "C", "space_group": "Fd-3m", "property": "the electronic and static permittivities, Born charges and optical vibrations at Γ", "method": {"name": "the dielectric response, starting from the crystal as relaxed in PBEsol", "program": "our DFT code", "run_in": "PBEsol", "as_run": ["Our DFT code calculated the response to a field and the vibrations at Γ by perturbation theory in PBEsol, for the relaxed crystal. The k-mesh may be coarse for the vibrations. It wasn't refined further, since a small error in their forces would change the static permittivity by under 4%."], "by_quantity": ["birefringence: PBEsol, of the electrons alone, at long wavelengths; in size", "refractive index: PBEsol, of the electrons alone, at long wavelengths"], "in_general": "Perturbation theory gives the electronic permittivity and, except in most magnets, the Born charges. Where it can't take the ground state's functional, another stands in. Harmonic vibrations give the ions' part. Against measurements, r²SCAN's electronic permittivity was typically 5% off (HSE06's 2%), at worst 31% high or 66% low, and the top frequency 3%. Across 120 crystals, r²SCAN's static permittivity was typically 4% off below 20, and 21% above. Our DFT code gives the electrons' response and force constants. A repeat uses VASP. Our own scripts take slopes where runs give only forces or Berry phases, impose symmetry and sum rules, find the modes, and apply Gonze and Lee's formulas."}, "notes": ["The Born charges are zero by symmetry."], "caution": "Some of these results are doubtful; see the notes after them.", "structure": {"origin_choice": 2, "cell": {"a": 3.554}, "sites": [["C", "8a", 0.125, 0.125, 0.125]], "relaxed_in": "PBEsol", "starting_structure": "a measured one from the Crystallography Open Database"}, "values": {"electronic_permittivity": 5.87, "static_permittivity": 5.9, "refractive_index": 2.423, "birefringence": 0, "lowest_optical_vibration_at_Γ_in_cm⁻¹": 1306, "highest_vibration_at_Γ_without_the_longitudinal_shift_in_cm⁻¹": 1306, "highest_vibration_at_Γ_with_the_longitudinal_shift_in_cm⁻¹": 1306}, "notes_on_the_results": {"notes": ["Our DFT code calculated the response to a field and the vibrations at Γ by perturbation theory in PBEsol, for the relaxed crystal. The k-mesh may be coarse for the vibrations. It wasn't refined further, since a small error in their forces would change the static permittivity by under 4%.", "Electronic permittivity ε∞, with the ions held: 5.87. Well below the gap and above the vibrations, the mean gives a refractive index of 2.423.", "No vibration is polar, so the static permittivity is the same.", "Optical vibrations at Γ in cm⁻¹: 1306 (×3)."]}, "run_times": {"this_calculation": ["Our DFT code, PBEsol DFPT Γ-point phonons, permittivity and Born charges with their ground state (2 atoms, 9×9×9 k-mesh, 10×10×10 k-mesh for the field's response in a reduced basis): 3 s on 4 vCPUs (Intel Xeon)."]}}